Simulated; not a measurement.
{"formula": "Y2ScCuAl3Ge2", "space_group": "Amm2", "property": "electric field gradients and quadrupole couplings", "method": {"name": "r²SCAN", "program": "dft", "known_error": "In our tests on 74 crystals, 83 quadrupole couplings of various elements lay typically 10% from the measured ones, and within 25% four times in five, though small ones can be far off."}, "notes": ["The gradients are for atoms at rest. Vzz is the tensor's principal value of largest size. A coupling is the size of eQVzz/h, for the isotope's tabulated quadrupole moment Q (Stone, IAEA, INDC(NDS)-0833, 2021). A site's number counts its element's sites in the structure's order."], "values": {"sites": {"Y": {"Vzz_1e21_V_per_m2": 1.76, "asymmetry": 0.07}, "Sc": {"Vzz_1e21_V_per_m2": 0.79, "asymmetry": 0.04, "isotope": "45Sc", "quadrupole_coupling_size_MHz": 4.19, "highest_NQR_line_MHz": 0.898}, "Cu": {"Vzz_1e21_V_per_m2": -1.65, "asymmetry": 0.51, "Vzz_axis": "along a", "isotope": "63Cu", "quadrupole_coupling_size_MHz": 8.79, "highest_NQR_line_MHz": 4.59}, "Al1": {"Vzz_1e21_V_per_m2": 1.16, "asymmetry": 0.05, "isotope": "27Al", "quadrupole_coupling_size_MHz": 4.1, "highest_NQR_line_MHz": 1.23}, "Al2": {"Vzz_1e21_V_per_m2": -1.03, "asymmetry": 0.54, "isotope": "27Al", "quadrupole_coupling_size_MHz": 3.65, "highest_NQR_line_MHz": 1.04}, "Ge": {"Vzz_1e21_V_per_m2": -8.95, "asymmetry": 0.26, "isotope": "73Ge", "quadrupole_coupling_size_MHz": 42.4, "highest_NQR_line_MHz": 7.03}}}, "structure": {"cell": {"a": 4.096, "b": 11.922, "c": 6.931}, "sites": [["Y", "4d", 0, 0.2016, 0], ["Sc", "2a", 0, 0, 0.3951], ["Cu", "2a", 0, 0, 0.783], ["Al", "2b", 0.5, 0, 0.0273], ["Al", "4e", 0.5, 0.1154, 0.6779], ["Ge", "4e", 0.5, 0.1597, 0.3]], "relaxed_in": "r²SCAN", "starting_structure": "a calculated one from the Open Quantum Materials Database"}, "ground_state": {"method": "r²SCAN", "program": "dft", "energy_above_hull_meV_per_atom": 7, "magnetic_order": "none"}, "notes_on_the_results": {"notes": ["By Löwdin's projections, Cu's d orbitals hold 9.68 electrons, and dxy + dx²−y² − (dxz + dyz)/2 − dz² is +0.01, with z along the axis of Vzz. These counts move charge from anions to cations, so they compare only between sites with like neighbours, and to about 0.03 electron. A positive imbalance makes Vzz more positive, but uneven p orbitals, which aren't counted, often outweigh it.", "At Y, Sc, Al1, Al2 and Ge, a coarser mesh of k-points may change the gradient by up to a quarter, or by 0.04 × 10²¹ V/m² where it is small."]}, "run_times": {"this_property": ["r²SCAN single point with electric field gradients, 2 runs (9 atoms): 19 s (1,152 k-points) and 24 s (2,448 k-points) on 16 vCPUs (AMD EPYC).", "r²SCAN single point (9 atoms, 540 k-points): 47 s on 4 vCPUs (AMD EPYC).", "Together these used 15 vCPU-minutes."]}}